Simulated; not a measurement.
{"formula": "La2YCu2Ga2", "space_group": "R-3m", "property": "electric field gradients and quadrupole couplings", "method": {"name": "r²SCAN", "program": "dft", "known_error": "In our tests on 74 crystals, 83 quadrupole couplings of various elements lay typically 10% from the measured ones, and within 25% four times in five, though small ones can be far off."}, "notes": ["The gradients are for atoms at rest. Vzz is the tensor's principal value of largest size. A coupling is the size of eQVzz/h, for the isotope's tabulated quadrupole moment Q (Stone, IAEA, INDC(NDS)-0833, 2021)."], "caution": "Some of these results are doubtful; see the notes after them.", "values": {"sites": {"La": {"Vzz_1e21_V_per_m2": 7.26, "asymmetry": 0.0, "isotope": "139La", "quadrupole_coupling_size_MHz": 36.2, "highest_NQR_line_MHz": 7.75}, "Y": {"Vzz_1e21_V_per_m2": 0.21, "asymmetry": 0.0}, "Cu": {"Vzz_1e21_V_per_m2": 5.32, "asymmetry": 0.0, "Vzz_axis": "along c", "isotope": "63Cu", "quadrupole_coupling_size_MHz": 28.3, "highest_NQR_line_MHz": 14.1}, "Ga": {"Vzz_1e21_V_per_m2": 6.1, "asymmetry": 0.0, "isotope": "69Ga", "quadrupole_coupling_size_MHz": 25.2, "highest_NQR_line_MHz": 12.6}}}, "structure": {"cell": {"a": 4.387, "c": 27.522}, "sites": [["La", "6c", 0, 0, 0.1294], ["Y", "3a", 0, 0, 0], ["Cu", "6c", 0, 0, 0.3938], ["Ga", "6c", 0, 0, 0.2693]], "relaxed_in": "r²SCAN", "starting_structure": "a calculated one from the Alexandria database"}, "ground_state": {"method": "r²SCAN", "program": "dft", "energy_above_hull_meV_per_atom": 44, "magnetic_order": "none"}, "notes_on_the_results": {"notes": ["By Löwdin's projections, Cu's d orbitals hold 9.68 electrons, and dxy + dx²−y² − (dxz + dyz)/2 − dz² is −0.05, with z along the axis of Vzz. These counts move charge from anions to cations, so they compare only between sites with like neighbours, and to about 0.03 electron. A positive imbalance makes Vzz more positive, but uneven p orbitals, which aren't counted, often outweigh it.", "At La, Y and Ga, a coarser mesh of k-points may change the gradient by up to a quarter, or by 0.04 × 10²¹ V/m² where it is small."]}, "run_times": {"this_property": ["r²SCAN single point with electric field gradients (7 atoms, 2,700 k-points): 18 s on 16 vCPUs (AMD EPYC).", "r²SCAN single point with electric field gradients (7 atoms, 1,350 k-points): 31 s on 4 vCPUs (AMD EPYC).", "r²SCAN single point (7 atoms, 722 k-points): 26 s on 4 vCPUs (AMD EPYC).", "Together these used 8.6 vCPU-minutes."]}}